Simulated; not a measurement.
{"formula": "Co3O4", "space_group": "Fd-3m", "property": "the elastic constants, and the bulk, shear and Young's moduli", "method": {"name": "small strains, starting from the crystal as relaxed in RPBE", "program": "our DFT code", "run_in": "RPBE", "as_run": ["Our DFT code strained the relaxed crystal, in RPBE."], "in_general": "The cell is strained slightly along each independent direction, its atoms are relaxed, and the elastic constants are read from the stresses, in the ground state's own method and magnetic order. The moduli are Hill's means for a dense polycrystal at 0 K. They say how a perfect crystal gives at first, and nothing of when it yields or breaks. Our DFT code, VASP or ABINIT gives the forces and stresses, and our own scripts fit the constants to them. Outside our DFT code they also relax the atoms, and they correct VASP's stress for its cutoff."}, "notes": ["Our DFT code strained the relaxed crystal, in RPBE."], "structure": {"origin_choice": 2, "cell": {"a": 8.184}, "sites": [["Co", "8a", 0.125, 0.125, 0.125], ["Co", "16d", 0.5, 0.5, 0.5], ["O", "32e", 0.2631, 0.2631, 0.2631]], "relaxed_in": "RPBE", "starting_structure": "a measured one from the Crystallography Open Database"}, "values": {"bulk_modulus_in_GPa": 187, "shear_modulus_in_GPa": 81, "Young's_modulus_in_GPa": 213}, "notes_on_the_results": {"notes": ["Elastic constants in GPa (atoms relaxed under strains of about 1%): C₁₁ = 276, C₁₂ = 143, C₄₄ = 92.2.", "A polycrystal, by Hill's mean: bulk modulus 187 GPa, shear modulus 81.1 GPa, Young's modulus 213 GPa, Poisson's ratio 0.31."]}, "run_times": {"this_calculation": ["Our DFT code, RPBE relaxation in a fixed cell for the elastic constants, 3 runs (14 atoms, 12×12×12 k-mesh, spin-polarised, 3 steps): 61 s to 5.2 min each on 16 vCPUs, summing to 8.6 min."]}}